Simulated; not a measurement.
{"formula": "BaCo2GeP", "space_group": "I4mm", "property": "electric field gradients and quadrupole couplings", "method": {"name": "r²SCAN", "program": "dft", "known_error": "In our tests on 74 crystals, 83 quadrupole couplings of various elements lay typically 10% from the measured ones, and within 25% four times in five, though small ones can be far off."}, "notes": ["The gradients are for atoms at rest. Vzz is the tensor's principal value of largest size. A coupling is the size of eQVzz/h, for the isotope's tabulated quadrupole moment Q (Stone, IAEA, INDC(NDS)-0833, 2021).", "The remaining notes are on the crystal's structure and ground state.", "r²SCAN puts the magnetic metals Cr, Fe and Co too low in energy beside many of their compounds, so one that has been made can seem unstable, most of all where that element is among its competing phases."], "caution": "Some of these results are doubtful; see the notes after them.", "structure": {"cell": {"a": 3.783, "c": 12.987}, "sites": [["Ba", "2a", 0, 0, 0], ["Co", "4b", 0, 0.5, 0.2346], ["Ge", "2a", 0, 0, 0.3383], ["P", "2a", 0, 0, 0.6525]], "relaxed_in": "r²SCAN", "starting_structure": "a calculated one from the Open Quantum Materials Database"}, "values": {"sites": {"Ba": {"Vzz_1e21_V_per_m2": -11.9, "asymmetry": 0.0, "isotope": "137Ba", "quadrupole_coupling_size_MHz": 68.1, "highest_NQR_line_MHz": 34.1}, "Co": {"Vzz_1e21_V_per_m2": -1.49, "asymmetry": 0.5, "Vzz_axis": "along c", "isotope": "59Co", "quadrupole_coupling_size_MHz": 15.1, "highest_NQR_line_MHz": 3.15}, "Ge": {"Vzz_1e21_V_per_m2": -2.18, "asymmetry": 0.0, "isotope": "73Ge", "quadrupole_coupling_size_MHz": 10.3, "highest_NQR_line_MHz": 1.72}, "P": {"Vzz_1e21_V_per_m2": 0.05, "asymmetry": 0.0}}}, "ground_state": {"method": "r²SCAN", "program": "dft", "energy_above_hull_meV_per_atom": 15, "magnetic_order": "none"}, "notes_on_the_results": {"notes": ["By Löwdin's projections, Co's d orbitals hold 7.99 electrons, and dxy + dx²−y² − (dxz + dyz)/2 − dz² is −0.20, with z along the axis of Vzz. These counts move charge from anions to cations, so they compare only between sites with like neighbours, and to about 0.03 electron. A positive imbalance makes Vzz more positive, but uneven p orbitals, which aren't counted, often outweigh it.", "At Ba, Ge and P, a coarser mesh of k-points may change the gradient by up to a quarter, or by 0.04 × 10²¹ V/m² where it is small."]}, "run_times": {"this_property": ["r²SCAN single point with electric field gradients, 2 runs (5 atoms): 26 s (2,304 k-points) and 52 s (4,608 k-points) on 4 vCPUs (AMD EPYC).", "r²SCAN single point (5 atoms, 972 k-points): 14 s on 4 vCPUs (AMD EPYC).", "Together these used 6.1 vCPU-minutes."]}}